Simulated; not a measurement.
{"formula": "Sc4Ni2Sn5", "space_group": "P2/m", "property": "relaxed structure and formation energy", "method": {"name": "r²SCAN", "program": "dft", "known_error": "On alloys and other crystals with few anions or none in our tests, it missed measured formation enthalpies by 0.05 eV per atom and volumes by 1.5% on average. Its competing phases and elements may have used any of our builds. Put on one zero, their energies agreed within 0.13 meV per atom in nine of ten, but about one magnetic run in fifty ended in another state."}, "notes": ["A learned potential took the relaxation's first steps, and DFT finished it. No distortion of lower symmetry was looked for, except any that an order of spins or orbitals brings, so the crystal may be unstable against one.", "The values with spin–orbit coupling rest on a further run, with no atom moved. All the others leave it out.", "The hull is built from a list of measured and predicted phases of these elements, in the same method. Most of those were relaxed by a learned potential and then loosely by DFT, which in a few left the potential's cell as it was.", "In our tests the cohesive energies of 22 transition metals missed by 0.4 eV per atom on average, and a compound carries its elements' errors in proportion.", "The states at the Fermi level are averaged over about 0.1 eV.", "A label such as Sc1 counts that element's sites, in the structure's order.", "The formation energy is relative to hcp Sc (ferromagnetic in r²SCAN, unlike the real metal; the moments lower that metal by about 40 meV per Sc atom), ferromagnetic fcc Ni and grey Sn.", "Our list of phases has no other structure of this formula, so none was compared.", "r²SCAN puts grey tin, the reference for Sn, about 0.1 eV per atom too far below white tin, the metal (against the real difference in Mehl et al., arXiv:2010.07168). So a metal's formation energy can be about 0.1 eV too high for each Sn atom, as our fit to measured intermetallics also finds, with a wide scatter. That changes its energy above the hull only where elemental Sn is a competing phase."], "values": {"formation_energy_eV_per_atom": -0.536, "energy_above_hull_meV_per_atom": 72, "cohesive_energy_eV_per_atom": 4.33, "band_gap_eV": 0.0, "states_at_fermi_level_per_eV_per_atom": 0.5, "unenhanced_sommerfeld_coefficient_mJ_per_K2_per_mol_of_atoms": 1.19, "density_g_per_cm3": 6.54, "volume_Å3_per_atom": 20.55, "magnetic_order": "none", "formation_energy_with_spin_orbit_eV_per_atom": -0.536, "band_gap_with_spin_orbit_eV": 0.0, "states_at_fermi_level_with_spin_orbit_per_eV_per_atom": 0.51, "dimensions_of_bonding": 3, "is_polar": false, "nearest_neighbours_Å": {"Ni–Ni": 2.58, "Ni–Sn": 2.67, "Sc–Ni": 2.67, "Sc–Sn": 3.02}, "neighbours": {"Sc1": "4 Ni (2 at 2.67 and 2 at 2.72 Å), 6 Sn (2 at 3.14, 2 at 3.19 and 2 at 3.22 Å) and 3 Sc (1 at 3.31 and 2 at 3.37 Å)", "Sc2": "2 Ni at 2.73 Å (76° apart), 8 Sn at 3.02 to 3.20 Å and 2 Sc at 3.37 Å", "Ni": "1 Ni at 2.58 Å, 6 Sc (2 at 2.67, 2 at 2.72 and 2 at 2.73 Å) and 2 Sn at 2.67 and 2.75 Å", "Sn1": "4 Sc at 3.04 Å and 6 Sn (2 at 3.05, 2 at 3.07 and 2 at 3.37 Å)", "Sn2": "1 Ni at 2.75 Å, 5 Sn at 3.06 to 3.46 Å and 6 Sc (2 at 3.08, 2 at 3.19 and 2 at 3.22 Å)", "Sn3": "1 Ni at 2.67 Å, 6 Sc (2 at 3.02, 2 at 3.14 and 2 at 3.20 Å) and 5 Sn at 3.05 to 3.46 Å"}, "lowest_mixture_of_other_formulas": [{"formula": "ScNiSn", "space_group": "Pnma", "share_of_atoms": 0.545, "formation_energy_eV_per_atom": -0.647, "structure_is_from": "the Materials Project"}, {"formula": "ScSn2", "space_group": "I4_1/amd", "share_of_atoms": 0.273, "formation_energy_eV_per_atom": -0.473, "structure_is_from": "the Materials Project"}, {"formula": "ScSn", "space_group": "I4_1/amd", "share_of_atoms": 0.182, "formation_energy_eV_per_atom": -0.695, "structure_is_by_analogy": true}], "energy_above_that_mixture_meV_per_atom": 72}, "structure": {"cell": {"a": 7.402, "b": 3.374, "c": 9.067, "beta": 93.13}, "sites": [["Sc", "2m", 0.2974, 0, 0.5684], ["Sc", "2m", 0.2971, 0, 0.1504], ["Ni", "2n", 0.4208, 0.5, 0.3695], ["Sn", "1b", 0, 0.5, 0], ["Sn", "2n", 0.0491, 0.5, 0.3384], ["Sn", "2n", 0.3646, 0.5, 0.8579]], "relaxed_in": "r²SCAN", "before_relaxation": {"source": "a calculated one from the Alexandria database", "space_group": "P2/m", "cell": {"a": 7.503, "b": 3.331, "c": 9.217, "beta": 93.23}, "sites": [["Sc", "2m", 0.2962, 0, 0.5676], ["Sc", "2m", 0.2982, 0, 0.1489], ["Ni", "2n", 0.4215, 0.5, 0.3699], ["Sn", "1b", 0, 0.5, 0], ["Sn", "2n", 0.0475, 0.5, 0.3373], ["Sn", "2n", 0.3614, 0.5, 0.857]]}}, "notes_on_the_results": {"notes": ["No lower state came from starting with parallel or opposed spins."]}, "run_times": {"relaxation_and_ground_state": ["The learned potential PET-OMat, first guess at the structure, which DFT may not use (11 atoms): 10 s on 4 vCPUs (AMD EPYC).", "r²SCAN single point, 4 runs (11 atoms): from 14 s to 15 s (both of those: 144 k-points, light settings) on 4 vCPUs (AMD EPYC), summing to 58 s.", "r²SCAN single point, 9 runs: from 7 s (11 atoms, 144 k-points, spin-polarised, light settings) to 48 s (22 atoms, 72 k-points, spin-polarised, light settings) on 16 vCPUs, summing to 2.6 min.", "r²SCAN relaxation, 2 runs (11 atoms): 14 s (160 k-points, 6 steps) and 23 s (400 k-points, 4 steps) on 16 vCPUs.", "r²SCAN single point with band energies (11 atoms, 192 k-points, bands at 289 k-points): 17 s on 16 vCPUs (AMD EPYC).", "r²SCAN single point with density of states (11 atoms, 108 k-points, 864-point k-mesh for the density of states): 10 s on 16 vCPUs (AMD EPYC).", "r²SCAN+SOC single point with density of states (11 atoms, 108 k-points, 864-point k-mesh for the density of states): 56 s on 16 vCPUs (AMD EPYC).", "Together these used 79 vCPU-minutes."]}}